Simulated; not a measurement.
{"formula": "BaRh5Sb3", "space_group": "Cmcm", "property": "Mössbauer parameters", "of": {"nucleus": "121Sb"}, "method": {"name": "r²SCAN", "program": "dft", "known_error": "In our tests its isomer shifts missed 16 measured ones by 0.5 mm/s on average, and its quadrupole couplings missed 83 measured ones of various elements, three of them Sb's, by 10% in the median."}, "notes": ["The parameters are for atoms at rest. Velocities are for the γ ray of 37.13 keV. The coupling is eQVzz, for the ground level's tabulated quadrupole moment Q of −543 mb (Stone, IAEA, INDC(NDS)-0833, 2021). A site's number counts its element's sites in the structure's order.", "The isomer shift is against InSb, from the density at the nucleus by a straight line that is fitted to the measured shifts of 16 sites. In our tests that line put InSb itself at +0.47 mm/s, and not at zero. How well it ranks similar crystals hasn't been tested.", "Spin–orbit coupling is left out, which can move the gradients at and beside Sb. In our tests it moved some heavy elements' by next to nothing, and Bi's in Bi₂Se₃ by over half.", "Where the asymmetry is near 1, the signs and Vzz's axis say little."], "values": {"sites": {"Sb1": {"isomer_shift_mm_per_s": 2.04, "quadrupole_coupling_mm_per_s": 5.78, "Vzz_1e21_V_per_m2": -13.2, "asymmetry": 0.96, "Vzz_axis": "along a"}, "Sb2": {"isomer_shift_mm_per_s": 2.05, "quadrupole_coupling_mm_per_s": 4.53, "Vzz_1e21_V_per_m2": -10.3, "asymmetry": 0.89, "Vzz_axis": "at 35° to its shortest bond (to Rh)"}}, "mean_isomer_shift_mm_per_s": 2.04}, "structure": {"cell": {"a": 4.183, "b": 13.375, "c": 13.176}, "sites": [["Ba", "4c", 0, 0.1766, 0.25], ["Rh", "4a", 0, 0, 0], ["Rh", "8f", 0, 0.1918, 0.5682], ["Rh", "8f", 0, 0.448, 0.1394], ["Sb", "4c", 0, 0.9051, 0.25], ["Sb", "8f", 0, 0.3794, 0.5416]], "relaxed_in": "r²SCAN", "starting_structure": "a calculated one from the Alexandria database"}, "ground_state": {"method": "r²SCAN", "program": "dft", "energy_above_hull_meV_per_atom": 0, "magnetic_order": "none"}, "notes_on_the_results": {"notes": ["By Löwdin's projections, Sb1's valence shell holds 1.49 s and 3.38 p electrons, of which the p orbital along the axis of Vzz holds 1.17 electrons, and the two across it 1.11 each on average; Sb2's valence shell holds 1.49 s and 3.28 p electrons, of which the p orbital along the axis of Vzz holds 1.12 electrons, and the two across it 1.08 each on average. These counts move charge from anions to cations, so they compare only between sites with like neighbours, and to about 0.03 electron. In our tests an imbalance of under 0.2 electron followed the gradient poorly. In a few test crystals an s electron was worth about −19 mm/s of shift, and a p electron +1."]}, "run_times": {"this_property": ["r²SCAN single point with electric field gradients, 2 runs (18 atoms): 51 s (288 k-points) and 67 s (576 k-points) on 16 vCPUs (Intel Xeon).", "r²SCAN single point (18 atoms, 288 k-points): 24 s on 16 vCPUs (AMD EPYC).", "Together these used 38 vCPU-minutes."]}}